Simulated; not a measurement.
{"formula": "Cu2CdSiTe2S2", "space_group": "Fmm2", "property": "band gap", "method": {"name": "HSE06, without phonons or spin–orbit coupling, but for the values that name the coupling", "program": "dft", "known_error": "In our tests on 80 compounds of Cu or Ag, HSE06 missed the measured gap by 0.35 eV on average, and was usually too narrow."}, "notes": ["The change that spin–orbit coupling makes to the gap is from HSE06 made self-consistent with it.", "Coordinates of k are in the reciprocal axes of the conventional cell."], "structure": {"cell": {"a": 8.194, "b": 8.265, "c": 11.006}, "sites": [["Cu", "8b", 0.25, 0.25, 0], ["Cd", "4a", 0, 0, 0.2079], ["Si", "4a", 0, 0, 0.7114], ["Te", "8c", 0, 0.231, 0.859], ["S", "8d", 0.2143, 0, 0.5947]], "relaxed_in": "r²SCAN", "starting_structure": "a calculated one from the Open Quantum Materials Database"}, "values": {"band_gap_eV": 1.17, "gap_type": "indirect", "valence_top_at": "zone-boundary point k = (1, 0, 0)", "conduction_bottom_at": "Γ", "least_direct_gap_eV": 1.25, "least_direct_gap_at": "zone-boundary point k = (1, 0, 0)", "band_gap_with_spin_orbit_eV": 1.13, "least_direct_gap_with_spin_orbit_eV": 1.19}, "ground_state": {"method": "r²SCAN", "program": "dft", "energy_above_hull_meV_per_atom": 77, "band_gap_eV": 0.65, "band_gap_with_spin_orbit_eV": 0.63, "magnetic_order": "none"}, "run_times": {"this_property": ["HSE06 single point with band energies (8 atoms, 75 k-points, bands at 2 k-points): 38 s on 16 vCPUs (AMD EPYC).", "HSE06 single point (8 atoms, 16 k-points): 9 s on 16 vCPUs (AMD EPYC).", "HSE06+SOC single point (8 atoms, 16 k-points): 44 s on 16 vCPUs (AMD EPYC).", "Together these used 24 vCPU-minutes."]}}